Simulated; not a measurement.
{"formula": "LaFe", "space_group": "R-3m", "property": "plasma frequency and Fermi velocity", "method": {"name": "r²SCAN+rVV10", "program": "The DFT code and BoltzTraP2 26.3.1", "known_error": "In our tests on 28 metals, its plasma frequencies missed the measured ones by 13% in the median and were mostly too high, most of all in the magnets Fe and FeSn, at 1.7 and 2.6 times the measured."}, "notes": ["BoltzTraP2 interpolated the bands from 910 irreducible k-points. The sums over the Fermi surface are at 300 K, without spin–orbit coupling. The plasma frequency is Drude's, unscreened. All electrons are taken to have one mean free path λ, which isn't calculated. Correlations that make electrons heavier are left out.", "These are the figures of the magnetic order that is given, and can change much with that order.", "The remaining notes are on the crystal's structure and ground state.", "r²SCAN puts the magnetic metals Cr, Fe and Co too low in energy beside many of their compounds, so one that has been made can seem unstable, most of all where that element is among its competing phases.", "r²SCAN+rVV10 can give a metal moments that are too large, or that the real one lacks, and can choose the wrong order."], "caution": "The crystal's structure or ground state is in some doubt; see the notes after the results.", "values": {"plasma_frequency_eV": 2.13, "rms_fermi_velocity_1e5_m_per_s": 2.22, "resistivity_times_mean_free_path_1e-16_ohm_m2": 26.3, "lowest_plasma_frequency_eV": 1.65, "highest_plasma_frequency_eV": 2.33, "resistivity_times_mean_free_path_along_best_axis_1e-16_ohm_m2": 22.5, "resistivity_times_mean_free_path_along_worst_axis_1e-16_ohm_m2": 39.4}, "structure": {"cell": {"a": 4.206, "c": 19.065}, "sites": [["La", "6c", 0, 0, 0.0963], ["Fe", "6c", 0, 0, 0.3234]], "relaxed_in": "r²SCAN+rVV10", "starting_structure": "a calculated one from the Alexandria database"}, "ground_state": {"method": "r²SCAN+rVV10", "program": "dft", "energy_above_hull_meV_per_atom": 224, "magnetic_order": "antiferromagnetic"}, "notes_on_the_results": {"notes": ["The plasma frequency is 2.33 eV in the ab plane and 1.65 along c, with a root mean square of 2.13. On their own k-mesh, these sums have 0.86 states per eV and atom at the Fermi level.", "The resistivity times λ is 22.5 × 10⁻¹⁶ Ω m² in the ab plane and 39.4 along c, with a harmonic mean of 26.3.", "The remaining notes are on the crystal's structure and ground state.", "The crystal's relaxation moved far from the starting structure.", "The crystal's strongest bonds, judged by their lengths, formed layers before its relaxation, and now form a three-dimensional network."]}, "run_times": {"this_property": ["r²SCAN+rVV10 single point with band energies, 8 runs (8 atoms, 1,323 k-points, spin-polarised): from 23 s (bands at 49 k-points) to 56 s (bands at 320 k-points) on 16 vCPUs (AMD EPYC), summing to 5.8 min.", "BoltzTraP2, band interpolation and Boltzmann transport, 4 runs (8 atoms, 14 bands): from 6 s (130 irreducible k-points) to 12 s (910 irreducible k-points) on 4 vCPUs (AMD EPYC), summing to 35 s.", "Together these used 95 vCPU-minutes."]}}